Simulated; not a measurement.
{"material": "amorphous Hf₀.₇Al₀.₃O₁.₈₅ on GaN", "family": "amorphous insulators on GaN and silicon carbide", "design": {"channel": "GaN", "host": "Hf", "guest": "Al", "share": 0.3, "nitrogen": 0}, "what": "one cell of amorphous Hf₀.₇Al₀.₃O₁.₈₅", "formula": "Al12Hf28O74", "method": "Quenched from the melt with the learned potential PET-MAD, which also gave the vibrations, and relaxed with its cell in r²SCAN (our DFT code). The gap with vibrations is from one snapshot, so its difference from the gap at rest is noisy. A gap is at Γ. It passes over one filled level for every 20 anions, and up to as many empty ones that are spread over fewer than ten atoms. The optical permittivity is from r²SCAN in VASP.", "check_against_measurements": {"summary": "Barriers for holes were compared with 18 photoemission values from three groups, mostly of simple oxides on GaN. A change of insulator within one group's values was 0.63 eV off, against 1.03 eV for predicting no change, but among the metal oxides alone it was hardly better than predicting no change. Barriers for electrons failed the same check (1.6 eV off, no better than no change), and oxynitrides, the interface's own dipole and the other properties are unchecked.", "properties": {"barrier for holes": {"bar": "missed, with an error in a change of 0.63 eV, where 0.5 was allowed and predicting no change gives 1.03", "least_change_taken_as_resolved": "0.65 eV"}}, "failed": {"barrier for electrons": "an error in a change of 1.63 eV, against a bar of 0.50 and 1.60 for predicting no change"}}, "caveats": ["The hybrid's gaps of these glasses can miss those of real films by about 2 eV either way. Silica's is 9.9 eV against a measured 8.9 (Afanas'ev and Stesmans, 2000), and MgO's barriers on GaN are 2.3 eV for holes and 0.1 for electrons, against a measured 1.2 and 2.8 (Supardan and colleagues, 2019)."], "caution": "Some of these results are doubtful; see the notes after them.", "quench_ps": 13.8, "partly_crystallised": false, "density_g_cm3": 7.536, "optical_permittivity_zz": 3.774, "gap_ev": {"r2scan": 4.39, "hse06": 5.488, "dielectric_dependent_pbe0": 6.4, "dielectric_dependent_pbe0_with_vibrations": 5.929}, "cations": {"Al": {"anions_around": 4.25, "median_bond_angstrom": 1.782}, "Hf": {"anions_around": 6.607, "median_bond_angstrom": 2.119}}, "largest_force_left_ev_angstrom": 0.018, "structure_from_learned_potential": {"lattice_angstrom": [[11.292, 0.0, 0.0], [0.0, 11.292, 0.0], [0.0, 0.0, 11.292]], "sites_fractional": [["O", 0.7254, 0.2926, 0.2436], ["O", 0.289, 0.9547, 0.1613], ["O", 0.1308, 0.3225, 0.6651], ["Hf", 0.3873, 0.0778, 0.0574], ["Al", 0.3795, 0.3338, 0.9016], ["O", 0.4792, 0.1033, 0.5703], ["O", 0.9744, 0.0592, 0.6953], ["Hf", 0.8954, 0.3336, 0.1922], ["Hf", 0.0101, 0.9045, 0.6037], ["O", 0.5453, 0.6604, 0.4205], ["Al", 0.3965, 0.6388, 0.4651], ["O", 0.7839, 0.5057, 0.8388], ["O", 0.9623, 0.9231, 0.9864], ["Al", 0.4658, 0.391, 0.3811], ["Hf", 0.4297, 0.5707, 0.116], ["Al", 0.6367, 0.5618, 0.33], ["Hf", 0.8643, 0.6017, 0.6992], ["O", 0.1389, 0.7721, 0.5532], ["Hf", 0.8375, 0.853, 0.3355], ["O", 0.0372, 0.2727, 0.8578], ["O", 0.3712, 0.9564, 0.7139], ["O", 0.3156, 0.7095, 0.3512], ["Hf", 0.2873, 0.3851, 0.5939], ["Hf", 0.0419, 0.0729, 0.3493], ["O", 0.9648, 0.6871, 0.046], ["O", 0.5504, 0.8501, 0.5955], ["O", 0.211, 0.1052, 0.757], ["Al", 0.6339, 0.7405, 0.5207], ["O", 0.3955, 0.2522, 0.3749], ["Hf", 0.0099, 0.39, 0.5336], ["O", 0.9625, 0.7504, 0.4093], ["O", 0.9081, 0.182, 0.311], ["O", 0.7125, 0.9983, 0.6635], ["O", 0.0381, 0.6485, 0.7371], ["O", 0.3934, 0.484, 0.4883], ["Hf", 0.8674, 0.3386, 0.8849], ["Hf", 0.8232, 0.1412, 0.6486], ["O", 0.6109, 0.4276, 0.3995], ["O", 0.2547, 0.9227, 0.3828], ["O", 0.0862, 0.6273, 0.2702], ["O", 0.1718, 0.3936, 0.4447], ["O", 0.9159, 0.9778, 0.4483], ["O", 0.2884, 0.7571, 0.7942], ["Hf", 0.1172, 0.2344, 0.0187], ["O", 0.2564, 0.61, 0.1016], ["O", 0.3912, 0.3324, 0.7404], ["O", 0.7171, 0.1693, 0.5039], ["O", 0.4127, 0.1766, 0.9012], ["O", 0.7526, 0.0829, 0.074], ["O", 0.1463, 0.607, 0.9178], ["Hf", 0.6078, 0.3473, 0.1119], ["Hf", 0.1036, 0.449, 0.8125], ["O", 0.6961, 0.8552, 0.4366], ["O", 0.228, 0.3668, 0.9266], ["Hf", 0.0818, 0.5573, 0.0947], ["O", 0.7041, 0.8979, 0.9266], ["O", 0.959, 0.2254, 0.5526], ["O", 0.1952, 0.0652, 0.9788], ["O", 0.4245, 0.6666, 0.9626], ["Al", 0.2725, 0.695, 0.9487], ["Hf", 0.3978, 0.8662, 0.2677], ["O", 0.9432, 0.401, 0.3617], ["Al", 0.1017, 0.1566, 0.6487], ["O", 0.8414, 0.7182, 0.8539], ["O", 0.6806, 0.0569, 0.3168], ["O", 0.5242, 0.9543, 0.1322], ["O", 0.9445, 0.4306, 0.7137], ["O", 0.8936, 0.5151, 0.17], ["O", 0.2863, 0.2034, 0.5773], ["O", 0.7546, 0.3917, 0.0301], ["O", 0.1281, 0.0481, 0.5252], ["O", 0.9831, 0.4736, 0.9552], ["Hf", 0.1051, 0.9522, 0.0971], ["Hf", 0.3228, 0.0869, 0.4448], ["Hf", 0.9259, 0.5803, 0.3459], ["Hf", 0.1448, 0.7758, 0.3735], ["O", 0.9353, 0.2526, 0.0432], ["O", 0.1023, 0.3752, 0.16], ["Al", 0.4323, 0.8094, 0.7006], ["Hf", 0.2458, 0.3201, 0.2696], ["O", 0.0924, 0.8781, 0.7669], ["Al", 0.2093, 0.6857, 0.671], ["O", 0.468, 0.9848, 0.379], ["Al", 0.7586, 0.1857, 0.3552], ["O", 0.1765, 0.8222, 0.9824], ["O", 0.9193, 0.5499, 0.5274], ["O", 0.7743, 0.2341, 0.7815], ["Al", 0.8122, 0.948, 0.0338], ["Hf", 0.0182, 0.7591, 0.886], ["O", 0.8738, 0.8169, 0.6594], ["Hf", 0.808, 0.5901, 0.9975], ["O", 0.0521, 0.9032, 0.2664], ["O", 0.664, 0.6773, 0.0243], ["O", 0.0687, 0.1098, 0.1625], ["O", 0.7045, 0.6735, 0.6405], ["O", 0.3807, 0.4427, 0.252], ["O", 0.8038, 0.8703, 0.1702], ["O", 0.4705, 0.4117, 0.006], ["Hf", 0.6113, 0.0105, 0.4965], ["O", 0.194, 0.1672, 0.346], ["O", 0.3969, 0.932, 0.9469], ["O", 0.2851, 0.2258, 0.1212], ["Hf", 0.2425, 0.9442, 0.8412], ["Hf", 0.5454, 0.8082, 0.9943], ["Al", 0.6342, 0.0632, 0.1665], ["O", 0.5931, 0.5116, 0.1862], ["O", 0.2205, 0.5269, 0.6839], ["O", 0.4762, 0.7352, 0.1707], ["Hf", 0.384, 0.1421, 0.7176], ["O", 0.7638, 0.6519, 0.3332], ["O", 0.5327, 0.1822, 0.1276], ["O", 0.3615, 0.7046, 0.5996], ["O", 0.5461, 0.7891, 0.8097], ["Hf", 0.7124, 0.8392, 0.7543]]}, "structure_after_r2scan": {"lattice_angstrom": [[11.454, 0.076, -0.234], [0.076, 11.121, -0.034], [-0.234, -0.034, 11.258]], "sites_fractional": [["O", 0.7253, 0.2944, 0.2446], ["O", 0.2928, 0.9534, 0.1639], ["O", 0.1297, 0.3233, 0.6632], ["Hf", 0.3865, 0.0779, 0.0609], ["Al", 0.3714, 0.3356, 0.9053], ["O", 0.4817, 0.1043, 0.5782], ["O", 0.9757, 0.0526, 0.6901], ["Hf", 0.8902, 0.3348, 0.1871], ["Hf", 0.0056, 0.8932, 0.5956], ["O", 0.5436, 0.66, 0.4197], ["Al", 0.4, 0.6332, 0.4635], ["O", 0.7824, 0.5024, 0.8385], ["O", 0.96, 0.9288, 0.9843], ["Al", 0.4683, 0.3873, 0.3867], ["Hf", 0.4263, 0.5687, 0.122], ["Al", 0.6372, 0.5597, 0.3333], ["Hf", 0.8543, 0.5936, 0.6963], ["O", 0.1421, 0.7623, 0.5524], ["Hf", 0.8238, 0.86, 0.3378], ["O", 0.0347, 0.2698, 0.8538], ["O", 0.3683, 0.9572, 0.7141], ["O", 0.3163, 0.7024, 0.3488], ["Hf", 0.2832, 0.387, 0.5954], ["Hf", 0.0434, 0.0746, 0.3494], ["O", 0.9696, 0.6907, 0.0417], ["O", 0.5488, 0.857, 0.5983], ["O", 0.2104, 0.1064, 0.7542], ["Al", 0.6269, 0.7443, 0.5231], ["O", 0.397, 0.249, 0.3771], ["Hf", 0.0074, 0.3902, 0.5296], ["O", 0.963, 0.7619, 0.4084], ["O", 0.9089, 0.1832, 0.3038], ["O", 0.7197, 0.9985, 0.6614], ["O", 0.0178, 0.6317, 0.7479], ["O", 0.396, 0.4789, 0.4952], ["Hf", 0.8677, 0.3359, 0.8833], ["Hf", 0.8272, 0.1404, 0.646], ["O", 0.6109, 0.4271, 0.4068], ["O", 0.2695, 0.9164, 0.3912], ["O", 0.0859, 0.6292, 0.2712], ["O", 0.1688, 0.3968, 0.4443], ["O", 0.9118, 0.9837, 0.4431], ["O", 0.2951, 0.7567, 0.7944], ["Hf", 0.1162, 0.2361, 0.0175], ["O", 0.2561, 0.6154, 0.104], ["O", 0.3845, 0.336, 0.7466], ["O", 0.719, 0.1729, 0.4999], ["O", 0.407, 0.1767, 0.9062], ["O", 0.7489, 0.0899, 0.0743], ["O", 0.1476, 0.6085, 0.9157], ["Hf", 0.6105, 0.3458, 0.1073], ["Hf", 0.0959, 0.4525, 0.8086], ["O", 0.6884, 0.8557, 0.4394], ["O", 0.2231, 0.3693, 0.9285], ["Hf", 0.0852, 0.5591, 0.0934], ["O", 0.7025, 0.9015, 0.9286], ["O", 0.9608, 0.2219, 0.5461], ["O", 0.193, 0.0653, 0.9778], ["O", 0.4229, 0.6658, 0.9679], ["Al", 0.2722, 0.696, 0.9494], ["Hf", 0.4009, 0.8638, 0.2721], ["O", 0.9418, 0.4049, 0.3567], ["Al", 0.0972, 0.1527, 0.6461], ["O", 0.8341, 0.7203, 0.8536], ["O", 0.692, 0.0492, 0.3141], ["O", 0.5275, 0.9529, 0.1316], ["O", 0.9348, 0.4205, 0.7068], ["O", 0.8948, 0.5213, 0.1657], ["O", 0.2875, 0.2042, 0.5764], ["O", 0.7567, 0.3902, 0.0312], ["O", 0.1245, 0.0415, 0.5229], ["O", 0.9846, 0.4732, 0.9532], ["Hf", 0.1073, 0.9534, 0.0959], ["Hf", 0.3282, 0.0866, 0.446], ["Hf", 0.9256, 0.5874, 0.3432], ["Hf", 0.1497, 0.774, 0.3724], ["O", 0.9378, 0.2534, 0.0407], ["O", 0.1047, 0.3783, 0.1603], ["Al", 0.4373, 0.8133, 0.7022], ["Hf", 0.2455, 0.321, 0.2724], ["O", 0.0956, 0.868, 0.7593], ["Al", 0.2301, 0.6882, 0.6649], ["O", 0.4739, 0.9942, 0.3739], ["Al", 0.7653, 0.1832, 0.3532], ["O", 0.1757, 0.8247, 0.9777], ["O", 0.9173, 0.5531, 0.5243], ["O", 0.7755, 0.2269, 0.7814], ["Al", 0.8138, 0.9544, 0.0335], ["Hf", 0.0139, 0.7599, 0.8801], ["O", 0.8743, 0.8131, 0.6612], ["Hf", 0.811, 0.5928, 0.9964], ["O", 0.0685, 0.9063, 0.2671], ["O", 0.6675, 0.6764, 0.0284], ["O", 0.0711, 0.1125, 0.1609], ["O", 0.6978, 0.6747, 0.6422], ["O", 0.3789, 0.4444, 0.2591], ["O", 0.8112, 0.8738, 0.1689], ["O", 0.4656, 0.412, 0.0093], ["Hf", 0.6115, 0.0167, 0.499], ["O", 0.195, 0.1667, 0.3485], ["O", 0.3932, 0.93, 0.9484], ["O", 0.2848, 0.2253, 0.1249], ["Hf", 0.2404, 0.9444, 0.8392], ["Hf", 0.5458, 0.8058, 0.9972], ["Al", 0.6355, 0.063, 0.1649], ["O", 0.5909, 0.506, 0.1897], ["O", 0.2138, 0.5318, 0.682], ["O", 0.4811, 0.7328, 0.1766], ["Hf", 0.3819, 0.1432, 0.7206], ["O", 0.7613, 0.6524, 0.3321], ["O", 0.5317, 0.1833, 0.1314], ["O", 0.3715, 0.7037, 0.5986], ["O", 0.5489, 0.7872, 0.8124], ["Hf", 0.7124, 0.839, 0.7587]]}, "notes_on_the_results": {"known_limit": "Against 12 measured cases on GaN and SiC, ten of this method's conduction edges were within about 0.8 eV, as often high as low. MgO's was about 3 eV too low, and that of an oxide of Al and Ti 1.5 eV too high. So a change in the barrier for electrons between insulators was no better than predicting none. "}, "run_times": ["r²SCAN and HSE06 on the channel's crystal in our DFT code (4 atoms): 11 s on 16 vCPUs (Intel Xeon).", "melt, quench and vibrations of the glass with PET-MAD, 6 runs (114 atoms): 2,317 to 2,909 s each on 4 vCPUs (AMD EPYC).", "r²SCAN relaxation of the glass in our DFT code, 6 runs (114 atoms): 196 to 564 s each on 16 vCPUs (AMD EPYC, Intel Xeon).", "levels of the glass in our DFT code, once with HSE06 and twice with dielectric-dependent PBE0, 6 runs (114 atoms): 466 to 752 s each on 16 vCPUs (AMD EPYC).", "melt and quench of the insulator on the channel with PET-MAD, 10 runs (291 atoms): 1,087 to 5,585 s each on 16 vCPUs (AMD EPYC, Intel Xeon).", "r²SCAN relaxation of the stack in our DFT code, 10 runs (381 atoms): 429 to 1,017 s each on 16 vCPUs (AMD EPYC, Intel Xeon)."]}